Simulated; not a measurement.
{"formula": "BaTh2ZnP4", "space_group": "Cmcm", "property": "Bader charges", "method": {"name": "r²SCAN+rVV10, with Bader's analysis of the density", "program": "our DFT code", "known_error": "In our tests on over 100 crystals, our DFT code's and VASP's mean charges of an element differed by 0.01 e in the median, and by about 0.3 e at most, in perchlorates, where our DFT code's match a calculation with all the electrons."}, "notes": ["Sites are numbered by element in the order of the structure's list, and are given only where an element's atoms differ by 0.05 e or more.", "A Bader charge is not an oxidation state: in a salt it's usually smaller, and in an alloy it also counts how the atoms share the space.", "Our own script averages the atoms' charges, and gives any maximum of the density on a bond between two like atoms of a non-metal or metalloid to those atoms.", "The values leave out spin–orbit coupling."], "caution": "The crystal's structure or ground state is in some doubt; see the notes after the results.", "values": {"mean_charges_e": {"Ba": 1.41, "Th": 2.09, "Zn": 0.52, "P": -1.53}, "charges_of_unlike_sites_e": {"P1": -1.66, "P2": -1.41, "P3": -1.52}, "mean_basin_volumes_Å3": {"Ba": 27.5, "Th": 22.0, "Zn": 14.1, "P": 30.5}}, "structure": {"cell": {"a": 4.184, "b": 14.096, "c": 14.086}, "sites": [["Ba", "4c", 0, 0.1073, 0.25], ["Th", "8f", 0, 0.3663, 0.0579], ["Zn", "4c", 0, 0.8399, 0.25], ["P", "4a", 0, 0, 0], ["P", "4c", 0, 0.4329, 0.25], ["P", "8f", 0, 0.2627, 0.6159]], "relaxed_in": "r²SCAN+rVV10", "starting_structure": "a calculated one from the Alexandria database"}, "ground_state": {"method": "r²SCAN+rVV10", "program": "our DFT code", "energy_above_hull_meV_per_atom": 4, "magnetic_order": "none"}, "notes_on_the_results": {"notes": ["The remaining notes are on the crystal's structure and ground state.", "In r²SCAN+rVV10, a gap as narrow as this crystal's is often half the real one, or less."]}, "run_times": {"this_property": ["Our DFT code, r²SCAN+rVV10 single point with Bader charges (16 atoms, 96 k-points): 20 s on 16 vCPUs (Intel Xeon)."]}}